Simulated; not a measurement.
{"material": "amorphous As₁₄Sn₁₁Te₇₅", "nominal_atomic_percent": {"As": 14.0, "Sn": 11.0, "Te": 75.0}, "how_its_cells_were_made": "A learned potential (a NEP) cooled 6 melts of about 100 atoms (starting temperature 1200 K) at 0.7 K/ps, under 0.3 GPa, and another, PET-MAD, annealed them. VASP, in r²SCAN+rVV10 without spin, then relaxed each glass's atoms and volume at 0 K. The melts were cooled under a load, which was chosen to bring six trial glasses near their measured densities. So fast a quench leaves more disorder than a real glass has, and the composition may really crystallise or unmix.", "cell": "Number 4 of 6. One cell's values scatter about the glass's.", "atoms_in_the_cell": {"As": 14, "Sn": 11, "Te": 75}, "structure": {"method": "A learned potential's quench, last relaxed in r²SCAN+rVV10 by our DFT code.", "cubic_cell_side_angstrom": 15.15, "positions_angstrom": {"As": [[4.95, 3.71, 6.01], [12.2, 7.93, 13.87], [10.34, 1.99, 13.74], [1.34, 7.3, 7.33], [11.93, 0.11, 14.21], [9.14, 7.7, 7.31], [7.95, 14.36, 13.87], [6.75, 7.06, 3.68], [12.86, 10.5, 6.89], [14.92, 7.9, 5.49], [7.77, 1.28, 4.7], [14.86, 5.59, 8.15], [4.38, 1.2, 12.78], [2.9, 9.14, 11.52]], "Sn": [[7.76, 9.73, 14.83], [15.08, 9.99, 1.49], [3.95, 0.06, 4.88], [1.53, 12.49, 13.9], [0.38, 14.89, 2.22], [1.17, 2.8, 14.72], [12.34, 1.86, 4.0], [14.98, 14.65, 6.54], [9.21, 6.09, 0.98], [4.19, 5.19, 12.46], [5.0, 8.04, 7.1]], "Te": [[13.89, 7.75, 10.52], [9.82, 3.41, 7.31], [14.11, 1.52, 10.4], [13.24, 12.79, 8.1], [7.33, 13.67, 11.34], [12.76, 6.65, 6.79], [7.19, 6.05, 6.85], [10.65, 8.68, 0.74], [14.37, 12.72, 0.69], [6.06, 12.23, 7.09], [13.41, 7.69, 2.09], [6.26, 14.7, 3.43], [15.09, 5.39, 11.49], [8.9, 14.17, 8.11], [4.88, 10.39, 10.25], [3.29, 6.92, 10.21], [6.86, 6.78, 12.59], [4.64, 13.07, 10.92], [10.63, 5.76, 8.56], [0.72, 6.8, 3.31], [12.07, 3.99, 14.17], [3.31, 3.78, 8.11], [10.8, 10.8, 5.25], [9.67, 12.44, 14.49], [4.11, 14.74, 7.67], [11.65, 4.62, 1.82], [13.29, 14.18, 4.19], [6.14, 2.84, 13.86], [3.61, 8.4, 14.0], [13.53, 2.11, 7.4], [8.1, 10.51, 10.6], [11.05, 13.6, 12.34], [2.51, 9.36, 2.59], [5.54, 4.17, 9.9], [5.75, 13.87, 15.08], [6.42, 7.32, 1.02], [9.9, 2.31, 10.25], [10.66, 0.18, 2.35], [10.45, 8.06, 4.93], [10.12, 4.43, 4.62], [2.52, 0.29, 0.25], [5.1, 3.04, 1.31], [15.15, 12.34, 11.4], [7.15, 9.82, 6.06], [13.01, 10.36, 13.49], [9.0, 1.84, 0.86], [6.46, 1.65, 6.98], [11.29, 0.02, 9.22], [14.99, 10.51, 5.22], [14.72, 2.47, 2.22], [6.04, 1.51, 10.66], [15.13, 5.54, 14.26], [9.74, 14.83, 5.52], [3.66, 11.13, 6.17], [3.23, 2.7, 4.25], [7.6, 4.51, 3.35], [9.29, 5.33, 13.3], [2.15, 12.68, 8.05], [3.61, 11.83, 1.62], [8.17, 11.2, 2.19], [4.27, 6.75, 4.49], [0.61, 9.49, 13.89], [10.54, 7.86, 11.81], [12.16, 3.77, 10.98], [2.39, 2.79, 11.97], [0.47, 3.74, 6.41], [0.53, 9.23, 8.97], [3.05, 4.78, 0.58], [14.26, 0.84, 13.29], [5.85, 10.57, 3.46], [10.88, 10.29, 10.33], [4.99, 11.07, 14.32], [1.12, 14.59, 10.28], [2.06, 13.36, 3.99], [7.49, 7.83, 10.07]]}}, "density": {"method": "The volume that VASP's r²SCAN+rVV10 gave after the learned potential's quench.", "known_error": "It was about 4% under the measured density in 32 chalcogenide glasses and films.", "g_per_cm3": 5.69}, "thermal_conductivity": {"method": "Calculated by the harmonic theory of Allen and Feldman, in r²SCAN+rVV10 without spin, by our plane-wave PAW DFT code. That relaxed the cell's atoms again at its volume, to 0.003 eV/Å, and found its force constants by perturbation theory, at 300 eV and Γ. They were interpolated to 4×4×4 wavevectors. The long-ranged forces of the Born charges are left out in this cell, where the filled and empty levels at that k-point, which may be a defect's, lie within 0.5 eV, and the levels there are smeared by 0.05 eV. A mode's diffusivity sums its couplings to the others by the heat flux, and we gave that sum's delta function a Gaussian's standard deviation of 0.27 meV, which is four spacings of the lower half of the modes. The modes have Bose–Einstein statistics, and the structure is frozen at every temperature. Anharmonicity, the long free paths of sound waves, any electrons' heat and a film's interfaces are left out.", "known_error": "It usually reads low, and it failed its check on changes. For about 35 chalcogenide glasses and films at room temperature, it gave a median of about 0.75 of the measured value, and 0.6 to 1.15 for eight in ten. Most bulk selenides read about 0.7, as did Ge₂Sb₂Te₅, the best-measured film, while one laboratory's films and two Te-rich glasses mostly read high. It followed the changes among bulk Ge–Ga–Se glasses, but among like tellurides it did worse than assuming none. Other temperatures are unchecked, and many such glasses soften or crystallise below 600 K.", "at_300_k_w_per_m_k": 0.133, "along_x_y_and_z_at_300_k_w_per_m_k": [0.136, 0.123, 0.139], "by_temperature_w_per_m_k": {"100 K": 0.126, "150 K": 0.13, "200 K": 0.132, "250 K": 0.132, "300 K": 0.133, "400 K": 0.133, "500 K": 0.133, "600 K": 0.133}}, "run_times": ["r²SCAN+rVV10 relaxation, perturbation theory and Allen–Feldman sums in our DFT code (100 atoms): 2,988 s on 16 vCPUs (AMD EPYC)."]}